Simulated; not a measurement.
{"formula": "InGaN2", "space_group": "Pmc2_1", "property": "core-level binding energy in X-ray photoemission", "of": {"line": "Ga 2p3/2"}, "method": {"name": "HSE06 without the valence electrons' spin–orbit coupling, with a core electron taken out of one atom in a supercell of 64 atoms, and the valence electrons relaxed (ΔSCF)", "program": "dft", "known_error": "In our tests without moments, this calculation in HSE06 put 15 measured lines of elements past Ti too low by 0.4 to 2.8 eV, so only differences between one element's crystals should be set against measurements."}, "notes": ["The hole leaves the supercell charged. The DFT code adds 0.33 eV for its periodic images, with the electrons' permittivity of 6.7 to 6.8 that it gives in r²SCAN.", "Counted from the valence band's top, an energy tells as much of that top as of the atom's charge, and a spectrum that is counted from the Fermi level would lie higher.", "The energies are the calculation's own, with no measured line to set their scale. In the supercell, the DFT code's search for a lower state of the electrons was off. Satellites, vibrations and surfaces are left out."], "structure": {"cell": {"a": 3.344, "b": 5.855, "c": 5.452}, "sites": [["In", "2a", 0, 0.1736, 0], ["Ga", "2b", 0.5, 0.3394, 0.499], ["N", "2a", 0, 0.1838, 0.6014], ["N", "2b", 0.5, 0.3573, 0.1423]], "relaxed_in": "r²SCAN", "starting_structure": "an ordered model of a disordered alloy, made by putting other elements into a structure from the Materials Project or the Crystallography Open Database and relaxing it with the learned potential PET-OMat"}, "values": {"binding_energy_from_the_valence_band_top_eV": 1112.4, "counted_from": "the valence band's top"}, "ground_state": {"method": "r²SCAN", "program": "dft", "energy_above_hull_meV_per_atom": 33, "magnetic_order": "none"}, "notes_on_the_results": {"notes": ["The same calculation in plain r²SCAN gives 1118.34 eV. Part of that difference is the core's own, and alike in all of the element's crystals.", "The remaining notes are on the crystal's structure and ground state.", "At its size, the gap in r²SCAN is typically 20 to 40% too narrow, by our tests, and can be under half the real one."]}, "run_times": {"this_property": ["HSE06 single point (8 atoms, 64 k-points): 16 s on 16 vCPUs (AMD EPYC).", "r²SCAN DFPT permittivity and Born charges with their ground state (8 atoms, 320 k-points, further k-points of its own for the field's response): 20 s on 16 vCPUs (AMD EPYC).", "pydefect, image-charge correction: 2 s on 4 vCPUs (AMD EPYC).", "HSE06 ΔSCF core-level binding energy from a ground state and a spin-polarised core-hole run (64 atoms, 2×2×2 k-mesh): 21 min on 32 vCPUs (AMD EPYC).", "r²SCAN single point (8 atoms, 64 k-points): 7 s on 4 vCPUs (AMD EPYC).", "r²SCAN ΔSCF core-level binding energy from a ground state and a spin-polarised core-hole run (64 atoms, 2×2×2 k-mesh): 85 s on 16 vCPUs (AMD EPYC).", "Together these used 12 vCPU-hours."]}}